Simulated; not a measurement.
{"formula": "AlAsTe", "space_group": "Pca2_1", "property": "band gap", "method": {"name": "HSE06, without phonons or spin–orbit coupling, but for the values that name the coupling", "program": "dft", "known_error": "In our tests on 27 semiconductors to which it gave under 1 eV, HSE06 missed the measured gap by 0.2 eV on average."}, "notes": ["HSE06's band edges were sought on its k-mesh, at points where the ground state's bands lie at or near their edges, and where its own levels pointed to a narrower gap. So a place that symmetry doesn't fix is usually taken from those bands, and is only rough.", "The change that spin–orbit coupling makes to the gap is from HSE06 made self-consistent with it.", "Coordinates of k are in the reciprocal axes of the conventional cell."], "values": {"band_gap_eV": 0.85, "gap_type": "indirect", "valence_top_at": "zone-boundary point k = (0, 0.5, 0)", "conduction_bottom_at": "near k = (0.49, 0.49, 0.49)", "least_direct_gap_eV": 1.73, "least_direct_gap_at": "zone-boundary point k = (0, 0.5, 0)", "band_gap_with_spin_orbit_eV": 0.83, "least_direct_gap_with_spin_orbit_eV": 1.71}, "structure": {"cell": {"a": 6.513, "b": 6.558, "c": 6.497}, "sites": [["Al", "4a", 0.0191, 0.2137, 0], ["As", "4a", 0.1166, 0.1305, 0.3746], ["Te", "4a", 0.1126, 0.64, 0.1042]], "relaxed_in": "r²SCAN", "starting_structure": "a calculated one from the Alexandria database"}, "ground_state": {"method": "r²SCAN", "program": "dft", "energy_above_hull_meV_per_atom": 97, "band_gap_eV": 0.64, "band_gap_with_spin_orbit_eV": 0.62, "magnetic_order": "none"}, "run_times": {"this_property": ["HSE06 single point with band energies, 2 runs (12 atoms): 22 s (3×3×3 k-mesh, bands at 2 k-points) and 49 s (54 k-points, bands at 7 k-points) on 16 vCPUs.", "HSE06+SOC single point with band energies (12 atoms, 3×3×3 k-mesh, bands at 2 k-points): 68 s on 32 vCPUs (AMD EPYC).", "Together these used 55 vCPU-minutes."]}}